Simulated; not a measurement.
{"material": "amorphous SiO₂/largely crystalline HfO₂ with an oxide layer of 75% Th and 25% Sr", "family": "dipole layers between amorphous silica and largely crystalline hafnia", "design": {"dopant": "Sr", "codopant": "Th", "share": 75}, "added_cations_1e14_per_cm2": {"Sr": 1.81, "Th": 5.44}, "method": "Learned potentials made this structure. NEP89 quenched the two films, and PET-MAD relaxed them, and then, with every mass set to 25 u, melted the middle of the stack at 5000 K, held it at 3200 K for 4.5 ps, cooled it to 1400 K in 9 ps and then to 100 K, and relaxed it. r²SCAN at 500 eV (PAW, Γ point, dipole correction) then relaxed it for up to 12 steps, towards 0.12 eV/Å. Atoms tagged 0 stayed where the potentials put them, and those tagged 2 moved as one body. The undoped stacks' and crystalline oxides' values were calculated beforehand in the DFT code, with the same PAW files. A threshold shift is the vacuum step of a blank, which is the same stack with a layer of HfO₂, less this stack's.", "check_against_measurements": "This method missed its check: for six elements, differences between mean shifts were 0.32 V off, where 0.25 was allowed and predicting no change gives 0.44. That supports a large change's direction, and not its size. The other quantities are unchecked. Measured with Sr alone, in other stacks: the most negative of five caps of unknown dose (Kirsch et al., Applied Physics Letters, 2008), whose shifts were 0.25 to 0.6 V in size (Sivasubramani et al., VLSI Symposium 2007). No measured shift was compared for Th.", "limits": "There is no silicon channel, gate metal or fixed charge, and the layer was put at the interface by hand. The potentials have no explicit long-range electrostatics. PET-MAD's energies favour large dipoles more than r²SCAN's do, so it probably exaggerates differences between layers. The slab's free faces can set its gap. The melt's height is fixed by an assumed volume for each oxide, which the added thickness mostly repeats.", "note": "This is one small glass. Its step scatters from glass to glass by 0.6 to 1.2 V, depending on the layer, so only the mean of many is a prediction. A state's shares are as the DFT code divides it among the atoms, and another division would give other shares.", "zero_of_the_shifts": "The blank only adds HfO₂ to HfO₂, which should shift nothing, yet its vacuum step lies 0.26 ± 0.05 V from that of the stack with no layer, for an unknown cause. So the zero of these shifts is unsure by about that much, and those from the blank were mostly more negative than the measured ones.", "threshold_shift_of_all_cells_V": {"mean": -0.555, "standard_error": 0.072, "cells": 128, "mean_from_the_stack_with_no_layer": -0.291}, "r2SCAN": {"vacuum_step_hafnia_less_silica_eV": -0.555, "slab_gap_eV": 4.286, "highest_filled_state_shares": {"O": 0.94, "Si": 0.0, "Hf": 0.04, "Th": 0.01, "Sr": 0.01}, "lowest_empty_state_shares": {"O": 0.59, "Si": 0.1, "Hf": 0.04, "Th": 0.26, "Sr": 0.01}, "threshold_shift_V": -1.085, "largest_force_left_eV_per_angstrom": 0.091, "dopants": {"Sr": {"effective_coordination_number": 5.47, "oxygen_bond_angstrom": 2.561, "share_of_its_oxygens_on_Si": 0.43, "share_of_its_oxygens_on_Hf": 0.57}, "Th": {"effective_coordination_number": 5.1, "oxygen_bond_angstrom": 2.299, "share_of_its_oxygens_on_Si": 0.46, "share_of_its_oxygens_on_Hf": 0.42}}, "Si_O_Si_bridges": 41, "oxygens_on_one_Si": 14, "O_O_bonds": 0}, "HSE06_on_that_structure": {"vacuum_step_hafnia_less_silica_eV": -0.592, "slab_gap_eV": 5.284}, "structure_from_the_learned_potentials": {"cell_angstrom": [10.5, 10.5, 30.0], "elements": "O O Si O Si O Si O O O O Si O Si O O Si O O O O O O Si O O O O Si O O O Si Si Si O O Si O O Si O Si O O Si Si O O Si O Si Si O Si Si O O O O O O O O O O O Si O O Si Si O O Hf Hf O O O Hf Hf O O O O Hf Hf O Hf O Hf Hf O O O O O O O Hf Hf O O O O O O O O O Hf Hf O O O Hf Hf O O Hf O Hf O O O O Hf O Hf Hf O Hf Hf O O O O O Hf O Hf O O O O O O O O O Th Th Th O Th Sr O Th Sr O Th O O O O O", "tags": "0000110011101101010100000011000010000101101100111010111101000110010010101112212211121221222121112122111121111221121212222122211122211222121212211111111111111111111111", "positions_angstrom": [[2.664, 7.051, 7.694], [5.564, 3.476, 8.166], [6.219, 0.589, 7.196], [2.446, 10.055, 9.106], [6.431, 3.014, 14.236], [7.114, 6.211, 10.494], [6.163, 3.412, 6.665], [1.375, 8.033, 5.661], [5.627, 3.816, 15.347], [9.166, 7.626, 10.156], [8.844, 8.925, 12.4], [8.824, 4.387, 7.483], [8.001, 3.299, 13.985], [5.073, 2.203, 11.616], [7.292, 1.156, 8.308], [1.938, 3.189, 12.632], [5.41, 6.345, 6.172], [3.845, 6.965, 10.149], [6.736, 7.254, 5.862], [0.045, 9.891, 10.401], [0.376, 8.959, 7.913], [8.032, 5.595, 8.163], [9.531, 3.603, 8.723], [0.558, 3.048, 8.745], [3.46, 4.846, 8.744], [6.916, 9.828, 6.461], [5.463, 9.504, 13.529], [5.841, 1.121, 10.689], [0.179, 8.973, 6.314], [4.008, 6.889, 5.478], [3.392, 2.081, 8.766], [5.607, 4.732, 5.848], [1.139, 4.052, 11.543], [7.649, 8.38, 6.653], [3.836, 6.4, 8.621], [9.908, 4.815, 6.342], [5.872, 1.86, 6.198], [4.946, 0.441, 13.976], [5.21, 6.528, 7.77], [1.48, 7.852, 10.196], [9.149, 9.141, 10.824], [7.77, 8.082, 8.263], [2.458, 6.903, 11.051], [1.427, 5.853, 14.639], [9.162, 8.438, 6.015], [3.307, 0.58, 8.143], [7.978, 6.844, 9.282], [10.16, 4.412, 12.076], [4.205, 1.304, 12.71], [0.934, 4.253, 6.237], [10.272, 0.043, 20.761], [4.21, 3.451, 9.029], [7.342, 1.081, 9.961], [4.46, 3.341, 10.644], [1.096, 9.182, 9.358], [1.016, 8.966, 16.099], [0.987, 2.714, 5.615], [9.923, 9.295, 15.925], [1.383, 4.032, 7.766], [1.86, 5.415, 5.604], [4.829, 0.07, 7.892], [1.074, 3.047, 10.247], [8.058, 2.343, 10.64], [2.594, 0.757, 6.688], [7.766, 3.491, 6.684], [7.94, 10.112, 10.317], [0.278, 0.039, 5.808], [2.464, 6.873, 6.074], [7.144, 8.156, 15.336], [0.528, 1.597, 7.997], [2.32, 7.15, 14.196], [1.073, 1.298, 6.467], [10.228, 7.1, 20.813], [2.024, 3.796, 20.279], [6.164, 6.543, 19.342], [2.504, 8.714, 24.102], [1.034, 8.717, 22.708], [10.088, 8.764, 18.689], [9.005, 8.725, 22.501], [2.506, 1.712, 24.101], [3.818, 8.684, 20.422], [4.943, 10.323, 20.774], [7.372, 9.97, 17.439], [1.359, 10.465, 24.522], [7.708, 10.22, 20.402], [2.506, 5.21, 24.099], [10.422, 3.463, 22.986], [5.131, 4.644, 19.828], [7.759, 5.216, 24.086], [3.804, 6.963, 24.472], [5.168, 6.965, 22.996], [9.009, 5.387, 20.403], [3.802, 10.463, 24.477], [9.143, 6.371, 16.294], [2.195, 9.237, 19.364], [3.985, 3.249, 17.589], [9.005, 1.715, 22.504], [10.466, 2.12, 14.748], [1.037, 5.213, 22.703], [5.166, 10.464, 22.998], [8.749, 8.507, 20.352], [5.931, 3.183, 12.629], [5.193, 8.488, 18.877], [2.371, 7.043, 20.605], [3.751, 8.718, 22.516], [3.767, 0.327, 15.084], [0.967, 4.013, 16.997], [9.718, 3.413, 20.652], [1.933, 1.652, 18.605], [6.281, 8.716, 22.702], [5.17, 3.464, 22.996], [8.702, 1.54, 20.352], [7.596, 4.96, 19.126], [6.283, 1.713, 22.709], [1.574, 10.395, 16.739], [10.424, 6.965, 22.984], [3.332, 5.237, 20.373], [9.056, 6.968, 24.454], [6.613, 10.462, 24.52], [7.758, 8.716, 24.088], [9.009, 5.216, 22.501], [8.474, 8.178, 16.843], [1.358, 3.465, 24.522], [9.054, 10.467, 24.464], [3.755, 1.711, 22.515], [5.5, 5.901, 17.488], [0.691, 3.393, 18.907], [9.868, 1.632, 18.694], [7.76, 1.713, 24.092], [10.42, 10.467, 22.989], [3.803, 3.46, 24.472], [3.196, 1.492, 17.021], [0.744, 0.014, 18.928], [6.283, 5.216, 22.702], [6.614, 3.468, 24.517], [1.361, 6.962, 24.517], [4.879, 6.966, 20.9], [9.053, 3.466, 24.457], [1.126, 7.148, 19.015], [3.755, 5.21, 22.515], [6.157, 10.472, 18.999], [1.037, 1.716, 22.707], [6.615, 6.966, 24.515], [6.221, 1.369, 14.493], [1.888, 5.402, 11.078], [1.668, 8.636, 14.62], [3.7, 6.912, 15.038], [2.662, 7.349, 12.592], [1.431, 7.731, 17.051], [7.79, 7.669, 18.658], [6.288, 3.718, 17.746], [1.751, 1.476, 13.918], [7.061, 7.885, 13.175], [10.49, 5.406, 19.006], [9.747, 4.522, 15.411], [8.586, 1.05, 15.906], [8.321, 3.382, 16.687], [8.006, 4.333, 11.707], [4.898, 8.583, 16.378], [7.625, 6.89, 20.915], [3.117, 4.974, 16.359], [7.0, 1.903, 19.282], [7.813, 5.9, 13.284], [2.7, 5.836, 18.43], [4.762, 0.532, 17.674], [2.715, 2.702, 15.404]]}, "structure_after_r2SCAN": {"cell_angstrom": [10.5, 10.5, 30.0], "elements": "O O Si O Si O Si O O O O Si O Si O O Si O O O O O O Si O O O O Si O O O Si Si Si O O Si O O Si O Si O O Si Si O O Si O Si Si O Si Si O O O O O O O O O O O Si O O Si Si O O Hf Hf O O O Hf Hf O O O O Hf Hf O Hf O Hf Hf O O O O O O O Hf Hf O O O O O O O O O Hf Hf O O O Hf Hf O O Hf O Hf O O O O Hf O Hf Hf O Hf Hf O O O O O Hf O Hf O O O O O O O O O Th Th Th O Th Sr O Th Sr O Th O O O O O", "tags": "0000110011101101010100000011000010000101101100111010111101000110010010101112212211121221222121112122111121111221121212222122211122211222121212211111111111111111111111", "positions_angstrom": [[2.664, 7.051, 7.694], [5.564, 3.476, 8.166], [6.219, 0.589, 7.196], [2.446, 10.055, 9.106], [6.736, 2.986, 14.042], [7.179, 6.252, 10.531], [6.163, 3.412, 6.665], [1.375, 8.033, 5.661], [5.967, 3.856, 15.117], [9.275, 7.568, 10.055], [8.872, 8.791, 12.334], [8.824, 4.387, 7.483], [8.304, 3.169, 13.717], [5.22, 2.243, 11.541], [7.292, 1.156, 8.308], [2.288, 3.094, 12.492], [5.41, 6.345, 6.172], [3.935, 7.009, 10.097], [6.736, 7.254, 5.862], [0.082, 9.84, 10.399], [0.376, 8.959, 7.913], [8.032, 5.595, 8.163], [9.531, 3.603, 8.723], [0.558, 3.048, 8.745], [3.46, 4.846, 8.744], [6.916, 9.828, 6.461], [5.762, 9.495, 13.324], [5.956, 1.168, 10.597], [0.179, 8.973, 6.314], [4.008, 6.889, 5.478], [3.392, 2.081, 8.766], [5.607, 4.732, 5.848], [1.371, 4.017, 11.579], [7.649, 8.38, 6.653], [3.836, 6.4, 8.621], [9.908, 4.815, 6.342], [5.872, 1.86, 6.198], [5.258, 0.407, 13.831], [5.21, 6.528, 7.77], [1.525, 7.799, 10.131], [9.193, 9.061, 10.786], [7.77, 8.082, 8.263], [2.558, 6.914, 10.987], [1.851, 5.904, 14.447], [9.162, 8.438, 6.015], [3.307, 0.58, 8.143], [8.003, 6.845, 9.275], [10.465, 4.366, 12.296], [4.441, 1.294, 12.642], [0.934, 4.253, 6.237], [10.739, 0.08, 20.471], [4.21, 3.451, 9.029], [7.458, 1.015, 9.936], [4.501, 3.352, 10.625], [1.119, 9.151, 9.344], [1.389, 9.031, 15.874], [0.987, 2.714, 5.615], [10.298, 9.3, 15.652], [1.383, 4.032, 7.766], [1.86, 5.415, 5.604], [4.829, 0.07, 7.892], [1.066, 3.093, 10.245], [8.302, 2.185, 10.626], [2.594, 0.757, 6.688], [7.766, 3.491, 6.684], [7.982, 10.011, 10.242], [0.278, 0.039, 5.808], [2.464, 6.873, 6.074], [7.42, 8.013, 15.116], [0.528, 1.597, 7.997], [2.702, 7.226, 14.035], [1.073, 1.298, 6.467], [10.708, 7.132, 20.502], [2.464, 3.837, 19.991], [6.642, 6.561, 19.068], [2.984, 8.74, 23.783], [1.513, 8.743, 22.39], [10.563, 8.8, 18.402], [9.484, 8.751, 22.183], [2.986, 1.738, 23.783], [4.284, 8.705, 20.124], [5.413, 10.346, 20.481], [7.771, 9.948, 17.139], [1.838, 10.491, 24.204], [8.194, 10.242, 20.096], [2.985, 5.236, 23.781], [10.901, 3.489, 22.668], [5.604, 4.635, 19.584], [8.238, 5.242, 23.767], [4.283, 6.989, 24.153], [5.648, 6.991, 22.678], [9.482, 5.418, 20.089], [4.281, 10.489, 24.158], [9.616, 6.388, 16.015], [2.677, 9.287, 19.071], [4.389, 3.3, 17.352], [9.484, 1.741, 22.185], [10.823, 2.159, 14.592], [1.516, 5.239, 22.384], [5.645, 10.49, 22.68], [9.228, 8.529, 20.044], [6.16, 3.219, 12.47], [5.668, 8.512, 18.605], [2.841, 7.068, 20.308], [4.23, 8.744, 22.197], [4.141, 0.252, 14.983], [1.404, 4.027, 16.699], [10.192, 3.44, 20.34], [2.382, 1.684, 18.38], [6.76, 8.742, 22.384], [5.649, 3.49, 22.677], [9.177, 1.567, 20.051], [8.056, 4.967, 18.851], [6.762, 1.739, 22.391], [1.905, 10.492, 16.465], [10.903, 6.991, 22.666], [3.793, 5.255, 20.058], [9.535, 6.994, 24.136], [7.092, 10.488, 24.202], [8.237, 8.742, 23.769], [9.488, 5.242, 22.182], [8.851, 8.135, 16.51], [1.838, 3.491, 24.204], [9.533, 10.493, 24.146], [4.234, 1.737, 22.197], [5.977, 5.903, 17.243], [1.139, 3.419, 18.615], [10.314, 1.65, 18.381], [8.239, 1.739, 23.773], [10.9, 10.493, 22.67], [4.282, 3.486, 24.153], [3.643, 1.526, 16.828], [1.2, 0.041, 18.662], [6.762, 5.242, 22.383], [7.093, 3.494, 24.198], [1.84, 6.988, 24.199], [5.338, 6.981, 20.594], [9.532, 3.492, 24.138], [1.592, 7.174, 18.731], [4.234, 5.236, 22.197], [6.628, 10.495, 18.736], [1.516, 1.742, 22.388], [7.094, 6.992, 24.197], [6.513, 1.359, 14.319], [2.035, 5.401, 11.074], [2.052, 8.72, 14.403], [4.148, 6.97, 14.745], [2.918, 7.46, 12.435], [1.911, 7.819, 16.788], [8.278, 7.665, 18.369], [6.715, 3.72, 17.534], [2.078, 1.371, 13.835], [7.091, 7.635, 13.002], [10.949, 5.439, 18.697], [10.144, 4.503, 15.098], [8.992, 1.068, 15.749], [8.687, 3.404, 16.392], [8.345, 4.231, 11.593], [5.274, 8.601, 16.197], [8.101, 6.919, 20.631], [3.528, 4.941, 16.058], [7.476, 1.923, 18.997], [8.114, 5.746, 13.148], [3.148, 5.86, 18.125], [5.254, 0.645, 17.452], [3.134, 2.664, 15.176]]}, "run_times": ["melt and quench of 2 cells with the learned potential PET-MAD, 64 runs (166 atoms): 2,112 to 5,669 s each on 4 vCPUs (AMD EPYC, Intel Xeon).", "r²SCAN relaxation, 128 runs (166 atoms): 172 to 1,540 s each on 16 vCPUs (AMD EPYC, Intel Xeon).", "HSE06 single point, 4 runs (166 atoms): 456 to 964 s each on 16 vCPUs (AMD EPYC, Intel Xeon)."]}